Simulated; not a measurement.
{"formula": "Hf4TiZn", "space_group": "P4/mmm", "property": "relaxed structure and formation energy", "method": {"name": "r²SCAN", "program": "dft", "known_error": "On alloys and other crystals with few anions or none in our tests, it missed measured formation enthalpies by 0.05 eV per atom and volumes by 1.5% on average. Its competing phases and elements may have used any of our builds. Put on one zero, their energies agreed within 0.13 meV per atom in nine of ten, but about one magnetic run in fifty ended in another state."}, "notes": ["A learned potential took the relaxation's first steps, and DFT finished it. No distortion of lower symmetry was looked for, except any that an order of spins or orbitals brings, so the crystal may be unstable against one.", "The values with spin–orbit coupling rest on a further run, with no atom moved and the spins started along c. All the others leave it out.", "The hull is built from a list of measured and predicted phases of these elements, in the same method. Most of those were relaxed by a learned potential and then loosely by DFT, which in a few left the potential's cell as it was.", "In our tests the cohesive energies of 22 transition metals missed by 0.4 eV per atom on average, and a compound carries its elements' errors in proportion.", "The states at the Fermi level are averaged over about 0.1 eV.", "A label such as Hf1 counts that element's sites, in the structure's order.", "The formation energy is relative to hcp Hf, ω-Ti (lower in r²SCAN than its usual form) and hcp Zn.", "Our list of phases has no other structure of this formula, so none was compared.", "r²SCAN can give a metal moments that are too large, or that the real one lacks, and can choose the wrong order."], "structure": {"cell": {"a": 3.211, "c": 11.82}, "sites": [["Hf", "2g", 0, 0, 0.3491], ["Hf", "2h", 0.5, 0.5, 0.1712], ["Ti", "1a", 0, 0, 0], ["Zn", "1d", 0.5, 0.5, 0.5]], "relaxed_in": "r²SCAN", "before_relaxation": {"source": "a calculated one from the Alexandria database", "space_group": "P4/mmm", "cell": {"a": 3.151, "c": 12.269}, "sites": [["Hf", "2g", 0, 0, 0.3459], ["Hf", "2h", 0.5, 0.5, 0.1686], ["Ti", "1a", 0, 0, 0], ["Zn", "1d", 0.5, 0.5, 0.5]]}}, "values": {"formation_energy_eV_per_atom": -0.054, "energy_above_hull_meV_per_atom": 52, "cohesive_energy_eV_per_atom": 5.32, "band_gap_eV": 0.0, "states_at_fermi_level_per_eV_per_atom": 0.84, "unenhanced_sommerfeld_coefficient_mJ_per_K2_per_mol_of_atoms": 1.98, "density_g_per_cm3": 11.27, "volume_Å3_per_atom": 20.32, "magnetic_order": "antiferromagnetic", "kind_of_order_is_decided_in_this_method": true, "net_moment_μB_per_formula_unit": 0.0, "formation_energy_with_spin_orbit_eV_per_atom": -0.057, "band_gap_with_spin_orbit_eV": 0.0, "states_at_fermi_level_with_spin_orbit_per_eV_per_atom": 0.87, "dimensions_of_bonding": 3, "is_polar": false, "nearest_neighbours_Å": {"Hf–Zn": 2.89, "Hf–Ti": 3.04}, "neighbours": {"Hf1": "4 Zn at 2.89 Å and 9 Hf (4 at 3.10, 4 at 3.21 and 1 at 3.57 Å)", "Hf2": "4 Ti at 3.04 Å and 8 Hf (4 at 3.10 and 4 at 3.21 Å) [cuboctahedron]", "Ti": "8 Hf at 3.04 Å and 4 Ti at 3.21 Å [cuboctahedron]", "Zn": "8 Hf at 2.89 Å and 4 Zn at 3.21 Å"}, "lowest_mixture_of_other_formulas": [{"formula": "Hf2Zn", "space_group": "I4/mmm", "share_of_atoms": 0.5, "formation_energy_eV_per_atom": -0.202, "structure_is_from": "the Materials Project"}, {"formula": "HfTi2", "space_group": "P6/mmm", "share_of_atoms": 0.25, "formation_energy_eV_per_atom": -0.017, "structure_is_from": "OQMD"}, {"formula": "Hf", "share_of_atoms": 0.25}], "energy_above_that_mixture_meV_per_atom": 52}, "run_times": {"relaxation_and_ground_state": ["The learned potential PET-MAD, first guess at the structure, which DFT may not use (6 atoms): 13 s on 4 vCPUs (AMD EPYC).", "r²SCAN single point, 17 runs: from 8 s (6 atoms, 72 k-points, spin-polarised) to 35 s (12 atoms, 128 k-points, spin-polarised, light settings) on 4 vCPUs (AMD EPYC), summing to 6.4 min.", "r²SCAN single point, 4 runs (spin-polarised): from 20 s (24 atoms, 81 k-points, light settings) to 60 s (24 atoms, 256 k-points) on 16 vCPUs (AMD EPYC), summing to 2.5 min.", "r²SCAN relaxation, 5 runs (spin-polarised): from 13 s (6 atoms, 288 k-points, 5 steps) to 51 s (24 atoms, 81 k-points, 5 steps) on 16 vCPUs (AMD EPYC), summing to 2.1 min.", "r²SCAN single point with band energies (12 atoms, 512 k-points, bands at 93 k-points, spin-polarised): 35 s on 16 vCPUs (AMD EPYC).", "r²SCAN single point with density of states (12 atoms, 147 k-points, 1,176-point k-mesh for the density of states, spin-polarised): 29 s on 16 vCPUs (AMD EPYC).", "r²SCAN+SOC single point with density of states (12 atoms, 147 k-points, 1,176-point k-mesh for the density of states): 1.8 min on 16 vCPUs (AMD EPYC).", "Together these used 2.5 vCPU-hours."]}}